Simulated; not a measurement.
{"formula": "Ba2Pt4Zn3Ga", "space_group": "P-4m2", "property": "plasma frequency and Fermi velocity", "method": {"name": "r²SCAN", "program": "The DFT code and BoltzTraP2 26.3.1", "known_error": "In our tests on 28 metals, its plasma frequencies missed the measured ones by 13% in the median and were mostly too high, most of all in the magnets Fe and FeSn, at 1.7 and 2.6 times the measured."}, "notes": ["BoltzTraP2 interpolated the bands from 252 irreducible k-points. The sums over the Fermi surface are at 300 K, without spin–orbit coupling. The plasma frequency is Drude's, unscreened. All electrons are taken to have one mean free path λ, which isn't calculated. Correlations that make electrons heavier are left out."], "values": {"plasma_frequency_eV": 4.02, "rms_fermi_velocity_1e5_m_per_s": 5.46, "resistivity_times_mean_free_path_1e-16_ohm_m2": 18.0, "lowest_plasma_frequency_eV": 2.66, "highest_plasma_frequency_eV": 4.55, "resistivity_times_mean_free_path_along_best_axis_1e-16_ohm_m2": 14.1, "resistivity_times_mean_free_path_along_worst_axis_1e-16_ohm_m2": 40.2}, "structure": {"cell": {"a": 4.433, "c": 10.526}, "sites": [["Ba", "2g", 0, 0.5, 0.2427], ["Pt", "1a", 0, 0, 0], ["Pt", "1b", 0.5, 0.5, 0], ["Pt", "2g", 0, 0.5, 0.6236], ["Zn", "1c", 0.5, 0.5, 0.5], ["Zn", "2g", 0, 0.5, 0.8738], ["Ga", "1d", 0, 0, 0.5]], "relaxed_in": "r²SCAN", "starting_structure": "a calculated one from the Alexandria database"}, "ground_state": {"method": "r²SCAN", "program": "dft", "energy_above_hull_meV_per_atom": 45, "magnetic_order": "none"}, "notes_on_the_results": {"notes": ["The plasma frequency is 4.55 eV in the ab plane and 2.66 along c, with a root mean square of 4.02. On their own k-mesh, these sums have 0.43 states per eV and atom at the Fermi level.", "The resistivity times λ is 14.1 × 10⁻¹⁶ Ω m² in the ab plane and 40.2 along c, with a harmonic mean of 18.0."]}, "run_times": {"this_property": ["r²SCAN single point with band energies (10 atoms, 256 k-points, bands at 50 k-points): 37 s on 4 vCPUs (Intel Xeon).", "r²SCAN single point with band energies, 4 runs (10 atoms, 256 k-points): from 20 s (bands at 252 k-points) to 55 s (bands at 320 k-points) on 16 vCPUs (AMD EPYC), summing to 2.3 min.", "BoltzTraP2, band interpolation and Boltzmann transport, 3 runs (10 atoms, 8 bands): from 6 s (50 irreducible k-points) to 7 s (105 irreducible k-points) on 4 vCPUs (AMD EPYC), summing to 19 s.", "Together these used 41 vCPU-minutes."]}}